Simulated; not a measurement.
{"formula": "Ba6Rh2IBr3", "space_group": "C2/m", "property": "plasma frequency and Fermi velocity", "method": {"name": "r²SCAN+rVV10", "program": "The DFT code and BoltzTraP2 26.3.1", "known_error": "In our tests on 28 metals, its plasma frequencies missed the measured ones by 13% in the median and were mostly too high, most of all in the magnets Fe and FeSn, at 1.7 and 2.6 times the measured."}, "notes": ["BoltzTraP2 interpolated the bands from 348 irreducible k-points. The sums over the Fermi surface are at 300 K, without spin–orbit coupling. The plasma frequency is Drude's, unscreened. All electrons are taken to have one mean free path λ, which isn't calculated. Correlations that make electrons heavier are left out."], "structure": {"cell": {"a": 20.364, "b": 4.503, "c": 9.916, "beta": 103.59}, "sites": [["Ba", "4i", 0.1758, 0, 0.5652], ["Ba", "4i", 0.1783, 0, 0.1273], ["Ba", "4i", 0.474, 0, 0.726], ["Rh", "4i", 0.3381, 0, 0.6684], ["I", "2a", 0, 0, 0], ["Br", "2c", 0, 0, 0.5], ["Br", "4i", 0.3474, 0, 0.1637]], "relaxed_in": "r²SCAN+rVV10", "starting_structure": "a calculated one from the Alexandria database"}, "values": {"plasma_frequency_eV": 2.0, "rms_fermi_velocity_1e5_m_per_s": 3.15, "resistivity_times_mean_free_path_1e-16_ohm_m2": 41.2, "lowest_plasma_frequency_eV": 0.64, "highest_plasma_frequency_eV": 3.17, "resistivity_times_mean_free_path_along_best_axis_1e-16_ohm_m2": 17.1, "resistivity_times_mean_free_path_along_worst_axis_1e-16_ohm_m2": 297}, "ground_state": {"method": "r²SCAN+rVV10", "program": "dft", "energy_above_hull_meV_per_atom": 5, "magnetic_order": "none"}, "notes_on_the_results": {"notes": ["The plasma frequency is 3.17 eV along b, 1.24 at 5° from c and 0.64 at 5° from the normal to the bc plane, with a root mean square of 2.00. On their own k-mesh, these sums have 0.57 states per eV and atom at the Fermi level.", "The resistivity times λ is 17.1 × 10⁻¹⁶ Ω m² along b, 92.2 at 6° from c and 297 at 6° from the normal to the bc plane, with a harmonic mean of 41.2."]}, "run_times": {"this_property": ["r²SCAN+rVV10 single point with band energies, 5 runs (12 atoms, 108 k-points): from 14 s (bands at 50 k-points) to 66 s (bands at 148 k-points) on 16 vCPUs (Intel Xeon), summing to 3.3 min.", "BoltzTraP2, band interpolation and Boltzmann transport, 3 runs (12 atoms, 4 bands): from 2 s (50 irreducible k-points) to 3 s (348 irreducible k-points) on 4 vCPUs (AMD EPYC), summing to 7 s.", "Together these used 53 vCPU-minutes."]}}